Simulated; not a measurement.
{"series": "Wet etching by H₂O₂, as an oxidant, with 1 further water molecule: M(OH)₂ with two M′H₃ groups, one of which leaves", "what_changes": "the elements M and M′", "about": "These values are gathered from the members' own records, and the series may have further members that aren't given here. A pair of members is compared in the methods that have both. The methods disagree on it if two put it in opposite orders, each by more than any stated margin, and it's otherwise too close to tell if one is within that margin. Signs are counted likewise. A percentage is null where the mean size is within the margin. Agreement between methods doesn't show that they're right.", "quantities": [{"quantity": "the free-energy barrier at 25 °C, in kJ/mol, as the largest rise from the separate reactants, their complex or an intermediate", "methods_and_checks": ["Each cluster is a free molecule, whose name gives the bond that breaks after a dash, or as atoms 1 and 2 of its SMILES, and one step's rate isn't a film's etch rate. The functionals' values are def2-TZVPD single points by PySCF 2.15.1, in SMD water unless another continuum is named, on B3LYP-D4's structures, which a learned potential proposed, and with B3LYP-D4's vibrations. Any CCSD(T) is Psi4 1.11's DLPNO, with MP2's correction to the basis limit and ωB97M-V's solvation. The separate reactants are the cluster alone, and the etchant with its waters, each at 1 mol/L but for water, which is pure. Every method's barrier is along the path whose top is the lowest found by ωB97M-V, though it may start from a minimum beside that path, and every method's highest free energy is on that same path, which needn't be the lowest by the other methods. These calculations missed their check against measurements. ωB97M-V's barriers are 13 kJ/mol (17%) off on average for molecules in water, and order 49 of 53 clearly different pairs rightly, but its differences are about as far off as the measured ones are large. Against films' etch rates it's 27 kJ/mol (30%) off for Si, Ge and their compounds, and 44 (54%) too low for metals' oxides. It orders only 24 of 35 clear pairs of films rightly, and wrongly makes nitride faster than silica in dilute HF, and Ge slower than Si in H₂O₂.", "In our oxidations by peroxides, ωB97M-V is on average 14 kJ/mol (about 12% of the barrier) above CCSD(T) at 100 highest saddles whose O–O is over 1.7 Å, by up to 49, but on average level with it at 292 shorter ones. So a barrier with a long O–O is probably too high, and its choice between two mechanisms with unlike O–O lengths is unreliable.", "The products' complex is the lowest oxidised form that was found, which may lie further steps beyond the last saddle."], "members": [{"member": "Si(SiH₃)(OH)₂–SiH₃", "note": "Oxidation in several steps.", "ωB97M-V": 105.6, "PBE0-D3(BJ)": 106.3, "LC-ωPBE-D3(BJ)": 112.3, "ωB97M-V in C-PCM": 109.4}, {"member": "Si(GeH₃)(OH)₂–GeH₃", "note": "Oxidation in several steps.", "ωB97M-V": 105.4, "PBE0-D3(BJ)": 102.0, "LC-ωPBE-D3(BJ)": 116.5, "ωB97M-V in C-PCM": 106.5}, {"member": "Ge(SiH₃)(OH)₂–SiH₃", "note": "Oxidation in several steps.", "ωB97M-V": 90.2, "PBE0-D3(BJ)": 89.1, "r²SCAN-D4": 79.7, "LC-ωPBE-D3(BJ)": 120.5, "CCSD(T)": 101.2, "ωB97M-V in C-PCM": 90.1}]}, {"quantity": "the path's highest free energy above the separate reactants at 25 °C, in kJ/mol", "methods_and_checks": ["Each cluster is a free molecule, whose name gives the bond that breaks after a dash, or as atoms 1 and 2 of its SMILES, and one step's rate isn't a film's etch rate. The functionals' values are def2-TZVPD single points by PySCF 2.15.1, in SMD water unless another continuum is named, on B3LYP-D4's structures, which a learned potential proposed, and with B3LYP-D4's vibrations. Any CCSD(T) is Psi4 1.11's DLPNO, with MP2's correction to the basis limit and ωB97M-V's solvation. The separate reactants are the cluster alone, and the etchant with its waters, each at 1 mol/L but for water, which is pure. Every method's barrier is along the path whose top is the lowest found by ωB97M-V, though it may start from a minimum beside that path, and every method's highest free energy is on that same path, which needn't be the lowest by the other methods. These calculations missed their check against measurements. ωB97M-V's barriers are 13 kJ/mol (17%) off on average for molecules in water, and order 49 of 53 clearly different pairs rightly, but its differences are about as far off as the measured ones are large. Against films' etch rates it's 27 kJ/mol (30%) off for Si, Ge and their compounds, and 44 (54%) too low for metals' oxides. It orders only 24 of 35 clear pairs of films rightly, and wrongly makes nitride faster than silica in dilute HF, and Ge slower than Si in H₂O₂.", "In our oxidations by peroxides, ωB97M-V is on average 14 kJ/mol (about 12% of the barrier) above CCSD(T) at 100 highest saddles whose O–O is over 1.7 Å, by up to 49, but on average level with it at 292 shorter ones. So a barrier with a long O–O is probably too high, and its choice between two mechanisms with unlike O–O lengths is unreliable.", "The products' complex is the lowest oxidised form that was found, which may lie further steps beyond the last saddle."], "members": [{"member": "Si(SiH₃)(OH)₂–SiH₃", "ωB97M-V": 105.6, "PBE0-D3(BJ)": 106.3, "LC-ωPBE-D3(BJ)": 112.3, "ωB97M-V in C-PCM": 109.4}, {"member": "Si(GeH₃)(OH)₂–GeH₃", "ωB97M-V": 105.4, "PBE0-D3(BJ)": 102.0, "LC-ωPBE-D3(BJ)": 116.5, "ωB97M-V in C-PCM": 106.5}, {"member": "Ge(SiH₃)(OH)₂–SiH₃", "ωB97M-V": 90.2, "PBE0-D3(BJ)": 89.1, "r²SCAN-D4": 79.7, "LC-ωPBE-D3(BJ)": 120.5, "CCSD(T)": 101.2, "ωB97M-V in C-PCM": 90.1}]}, {"quantity": "the free energy of the whole reaction with the neutral reagent, between separate molecules with no explicit water at 25 °C, in kJ/mol", "methods_and_checks": ["Each cluster is a free molecule, whose name gives the bond that breaks after a dash, or as atoms 1 and 2 of its SMILES, and one step's rate isn't a film's etch rate. The functionals' values are def2-TZVPD single points by PySCF 2.15.1, in SMD water unless another continuum is named, on B3LYP-D4's structures, which a learned potential proposed, and with B3LYP-D4's vibrations. Any CCSD(T) is Psi4 1.11's DLPNO, with MP2's correction to the basis limit and ωB97M-V's solvation. The separate reactants are the cluster alone, and the etchant with its waters, each at 1 mol/L but for water, which is pure.", "Against eight measured equilibria, ωB97M-V's net reactions are 28 kJ/mol (109%) too favourable for the four in which HF replaces a borate's OH, and 6 (47%) off on average for the rest."], "members": [{"member": "Si(SiH₃)(OH)₂–SiH₃", "ωB97M-V": -546.1, "PBE0-D3(BJ)": -519.1, "r²SCAN-D4": -534.9, "LC-ωPBE-D3(BJ)": -534.3, "CCSD(T)": -556.0, "ωB97M-V in C-PCM": -548.6}, {"member": "Si(GeH₃)(OH)₂–GeH₃", "ωB97M-V": -470.1, "PBE0-D3(BJ)": -449.2, "r²SCAN-D4": -461.9, "LC-ωPBE-D3(BJ)": -463.4, "CCSD(T)": -476.9, "ωB97M-V in C-PCM": -467.3}, {"member": "Ge(SiH₃)(OH)₂–SiH₃", "ωB97M-V": -456.6, "PBE0-D3(BJ)": -434.8, "r²SCAN-D4": -448.8, "LC-ωPBE-D3(BJ)": -449.6, "CCSD(T)": -465.3, "ωB97M-V in C-PCM": -457.1}], "agreement": {"margin": 4.0, "all methods": {"on_each_member's_sign": {"agree": 3, "disagree": 0}, "on_each_pair's_order": {"agree": 3, "disagree": 0}}, "PBE0-D3(BJ) against ωB97M-V": {"on_each_member's_sign": {"agree": 3, "disagree": 0}, "on_each_pair's_order": {"agree": 3, "disagree": 0}, "mean_difference": 23.2, "mean_absolute_difference_as_percent_of_the_mean_size": 4.7, "mean_absolute_difference_in_changes_between_members_as_percent_of_their_mean_size": 6.8}, "r²SCAN-D4 against ωB97M-V": {"on_each_member's_sign": {"agree": 3, "disagree": 0}, "on_each_pair's_order": {"agree": 3, "disagree": 0}, "mean_difference": 9.07, "mean_absolute_difference_as_percent_of_the_mean_size": 1.8, "mean_absolute_difference_in_changes_between_members_as_percent_of_their_mean_size": 3.8}, "LC-ωPBE-D3(BJ) against ωB97M-V": {"on_each_member's_sign": {"agree": 3, "disagree": 0}, "on_each_pair's_order": {"agree": 3, "disagree": 0}, "mean_difference": 8.5, "mean_absolute_difference_as_percent_of_the_mean_size": 1.7, "mean_absolute_difference_in_changes_between_members_as_percent_of_their_mean_size": 5.7}, "CCSD(T) against ωB97M-V": {"on_each_member's_sign": {"agree": 3, "disagree": 0}, "on_each_pair's_order": {"agree": 3, "disagree": 0}, "mean_difference": -8.47, "mean_absolute_difference_as_percent_of_the_mean_size": 1.7, "mean_absolute_difference_in_changes_between_members_as_percent_of_their_mean_size": 3.5}, "ωB97M-V in C-PCM against ωB97M-V": {"on_each_member's_sign": {"agree": 3, "disagree": 0}, "on_each_pair's_order": {"agree": 3, "disagree": 0}, "mean_difference": -0.0667, "mean_absolute_difference_as_percent_of_the_mean_size": 0.4, "mean_absolute_difference_in_changes_between_members_as_percent_of_their_mean_size": 5.9}}}]}